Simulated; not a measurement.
{"step": "Si–Si + H₂O → Si–OH + H–Si", "site": "one of the stack's own Si–Si bonds", "place": "1.2 Å into the Si from interface 1, Si(001) under nitrided SiO₂", "stack": "nitrided SiO₂ on Si(001)", "series": ["the reactions of one bond (at Si128–Si129, one of the stack's own Si–Si bonds) in a stack of nitrided SiO₂ on Si(001), by the reagent"], "model": "The clean cell has 262 atoms and is 12.2 × 12.2 Å in the plane. It repeats 18 Å of Si and 12 Å of amorphous SiO₂, with no vacuum. In the plane the Si has r²SCAN's lattice constant (a = 5.444 Å). The film is one small, fully bonded network of about 2.3 g/cm³, which stands in for the glass. It has six N atoms near interface 1 and three near interface 2, but its band edges and permittivity are taken as the pure oxide's. The channel's atoms with one, two and three bonds to O or N number 4, 4 and 2 at interface 1, and 4, 6 and 1 at interface 2. The cell is one of 48 networks that were annealed by switching bonds under a model of springs, with five H atoms on chosen sorts of site. The learned potential PET-MAD relaxed the lowest, and r²SCAN chose among eight for a low energy, a clean gap, a small field in the channel and a usual density. The cell was aged until 47 anneals and pushes with PET-MAD proposed nothing that r²SCAN put 0.01 eV lower. r²SCAN then relaxed its atoms and its period. A real interface has many local structures, and this is only one.", "method": "Plane-wave PAW DFT in our DFT code, with waves that fade out about a cutoff of 510 eV and end at 561, the one k-point (¼, ¼, ¼) and 0.01 eV of Gaussian smearing. A model of springs sketched routes for this step, with its possible partners and the sides from which they meet. A learned potential followed those, and proposed 4 routes. The meta-GGA r²SCAN took a single point at each one's top, and relaxed the ends of the lowest 3, with all atoms free in a fixed lattice. It ran a climbing-image nudged elastic band of five inner images on 3 of them, and the one with about the lowest top is given, with a preference for the named bonds and for low ends. The screened hybrid HSE06 then relaxed that route's ends and band again. The values in the double range-separated hybrid HISS are single points on HSE06's structures. The values in r²SCAN+rVV10 and the GGA RPBE are single points on r²SCAN's structures. The periodic images of each stage's fitted dipole are removed by this study's own model of layered dielectrics. Every functional's start, top and end were solved with a search for lower electronic states. This is one step at one site of one model, and another mechanism can be lower. The energies have no vibrations, tunnelling or temperature.", "known_errors": "Against 10 measured activation energies of H₂'s reaction with dangling bonds and of the H's loss, with zero-point terms, HSE06 was 0.35 eV off on average (16% of their size). That missed our marks, but beat predicting no change between like cases. The others' mean misses were: HISS 0.36 eV (17%), r²SCAN 0.39 eV (18%). At the Si and Ge of a channel, its barriers counted from H₂ in the gas were on average 0.33 eV too low (21%), and its energies to free an H atom 0.48 eV too high (18%). Some of the measured barriers count from H₂ dissolved in the oxide, which could move that first error by 0.1 eV (6%) either way. Those are all in Si, SiGe, SiC or SiO₂, and no other material's, passivant's or step's energy was checked. In 162 cases drawn at random, a wider search from another seed found a top over 0.1 eV lower in r²SCAN for 11, by up to 1.05 eV (65% of its barrier). In 124 cases, VASP's r²SCAN barrier on the same structures differed by 0.01 eV on average (0.9%).", "conventions": "The reaction energy is the end's less the start's. Each is this route's own local minimum, with the reactants or the products side by side, and their lowest form can lie well under it. Atoms keep their numbers in the clean stack, but for added ones and the site's own H, which follow those, and z runs across the layers. Each near atom is given in one periodic image, so a bond may cross the cell's edge. An IAO charge is an atom's charge in our DFT code's intrinsic atomic orbitals.", "bonds_in_HSE06": {"broken": ["Si128–Si129", "O263–H265"], "formed": ["Si128–O263", "Si129–H265"]}, "barrier_eV": {"HSE06": 2.15, "HISS": 2.33, "r²SCAN": 2.03, "r²SCAN+rVV10": 2.02, "RPBE": 1.98}, "reverse_barrier_eV": {"HSE06": 1.47, "HISS": 1.67, "r²SCAN": 1.46, "r²SCAN+rVV10": 1.45, "RPBE": 1.28}, "reaction_energy_eV": {"HSE06": 0.68, "HISS": 0.66, "r²SCAN": 0.57, "r²SCAN+rVV10": 0.58, "RPBE": 0.7}, "eV over the neutral site alone and H₂O in the gas": {"start": {"HSE06": -0.16, "HISS": -0.23, "r²SCAN": -0.38, "r²SCAN+rVV10": -0.6, "RPBE": 0.24}, "top": {"HSE06": 1.99, "HISS": 2.1, "r²SCAN": 1.64, "r²SCAN+rVV10": 1.43, "RPBE": 2.23}, "end": {"HSE06": 0.52, "HISS": 0.43, "r²SCAN": 0.18, "r²SCAN+rVV10": -0.02, "RPBE": 0.95}}, "agreement_of_the_functionals": {"spread_of_the_barrier": "0.35 eV, or 16% of HSE06's barrier", "all_give_the_reaction_energy_one_sign": true}, "paths": {"HSE06": {"distance_along_it_angstrom": [0.0, 0.8, 1.78, 2.68, 3.48, 4.75, 5.34], "uncorrected_energy_eV": [0.0, 0.17, 0.5, 1.06, 2.15, 0.76, 0.68], "lengths_angstrom": {"Si128–Si129": [2.5, 2.5, 2.55, 2.74, 3.01, 3.3, 3.22], "Si128–O263": [3.14, 2.88, 2.99, 2.52, 1.92, 1.7, 1.71], "Si129–H265": [3.59, 3.01, 2.41, 2.11, 1.73, 1.52, 1.53], "O263–H265": [0.96, 0.96, 0.96, 0.97, 1.26, 2.23, 2.21]}}, "r²SCAN": {"distance_along_it_angstrom": [0.0, 0.28, 1.82, 2.17, 3.49, 4.5, 5.33], "uncorrected_energy_eV": [0.0, 0.03, 0.47, 0.6, 2.03, 0.78, 0.57], "lengths_angstrom": {"Si128–Si129": [2.51, 2.51, 2.56, 2.61, 3.0, 3.3, 3.21], "Si128–O263": [3.12, 3.12, 3.03, 2.88, 1.97, 1.71, 1.72], "Si129–H265": [3.57, 3.45, 2.43, 2.3, 1.73, 1.51, 1.54], "O263–H265": [0.97, 0.96, 0.96, 0.96, 1.28, 2.14, 2.21]}}}, "hydrogen's_vibrations_in_r²SCAN": {"moving_atoms_with_all_others_held": ["H265"], "harmonic_modes_per_cm": {"start": [499, 1159, 3615], "top": ["1174i", 871, 1428], "end": [650, 1068, 1778]}, "zero_point_energy_to_add_eV": {"barrier": {"H": -0.184, "D": -0.13}, "reverse_barrier": {"H": -0.074, "D": -0.052}, "reaction_energy": {"H": -0.11, "D": -0.078}}}, "rates": {"about": "Estimates as (kT/h) exp(−barrier/kT), with any zero-point term above, and with no entropy or tunnelling. They are for atoms that already lie as at that end, so the supply of a reactant isn't in them. A barrier under 0.15 eV has none, nor has a path with no top between its ends, or an end that is held or that lies over a dip. The isotope ratio is from the harmonic partition functions of the modes above. An error of 0.1 eV is a factor of 18 at 125 °C, and of 6 at 400 °C.", "forward at 125 °C": {"log10_per_second": {"HSE06": -12.0, "HISS": -14.2, "r²SCAN": -10.4, "r²SCAN+rVV10": -10.3, "RPBE": -9.8}, "spread_in_decades": 4.4, "rate_over_that_with_D_for_every_moving_H": 5.3}, "forward at 400 °C": {"log10_per_second": {"HSE06": -1.6, "HISS": -2.9, "r²SCAN": -0.7, "r²SCAN+rVV10": -0.6, "RPBE": -0.3}, "spread_in_decades": 2.6, "rate_over_that_with_D_for_every_moving_H": 2.8}, "reverse at 125 °C": {"log10_per_second": {"HSE06": -4.8, "HISS": -7.3, "r²SCAN": -4.6, "r²SCAN+rVV10": -4.5, "RPBE": -2.3}, "spread_in_decades": 5.0, "rate_over_that_with_D_for_every_moving_H": 2.0}, "reverse at 400 °C": {"log10_per_second": {"HSE06": 2.7, "HISS": 1.2, "r²SCAN": 2.8, "r²SCAN+rVV10": 2.8, "RPBE": 4.1}, "spread_in_decades": 2.9, "rate_over_that_with_D_for_every_moving_H": 1.7}}, "electrons_in_HSE06": {"gap of Si, eV": 1.13, "start": {"iao_charges": {"O263": -0.81, "H264": 0.38, "H265": 0.39, "Si128": 0.42, "Si129": 0.56}}, "top": {"iao_charges": {"O263": -0.78, "H264": 0.39, "H265": 0.16, "Si128": 0.76, "Si129": 0.46}}, "end": {"iao_charges": {"O263": -0.87, "H264": 0.4, "H265": -0.16, "Si128": 0.92, "Si129": 0.73}}}, "ends_in_HSE06": {"start": [{"atom": "O263", "bonds_angstrom": {"H265": 0.963, "H264": 0.965}, "bond_angles_degrees": [105.1]}, {"atom": "H264", "bonds_angstrom": {"O263": 0.965}}, {"atom": "H265", "bonds_angstrom": {"O263": 0.963}}, {"atom": "Si128", "bonds_angstrom": {"N142": 1.771, "Si117": 2.354, "Si112": 2.377, "Si129": 2.502}, "bond_angles_degrees": [103.1, 103.7, 103.9, 107.5, 116.1, 120.9]}, {"atom": "Si129", "bonds_angstrom": {"O240": 1.678, "Si118": 2.358, "Si119": 2.359, "Si128": 2.502}, "bond_angles_degrees": [103.2, 104.8, 105.8, 108.2, 110.9, 123.0]}], "end": [{"atom": "O263", "bonds_angstrom": {"H264": 0.962, "Si128": 1.71}, "bond_angles_degrees": [115.4]}, {"atom": "H264", "bonds_angstrom": {"O263": 0.962}}, {"atom": "H265", "bonds_angstrom": {"Si129": 1.527}}, {"atom": "Si128", "bonds_angstrom": {"O263": 1.71, "N142": 1.758, "Si112": 2.357, "Si117": 2.453}, "bond_angles_degrees": [88.9, 95.2, 98.4, 102.3, 136.1, 146.3]}, {"atom": "Si129", "bonds_angstrom": {"H265": 1.527, "O240": 1.651, "Si118": 2.306, "Si119": 2.345}, "bond_angles_degrees": [83.6, 108.0, 110.2, 115.4, 116.1, 117.8]}]}, "near_atoms_in_HSE06_angstrom": {"start": {"H265": [1.3, 0.95, 1.99], "O263": [1.01, 0.17, 1.51], "Si129": [-1.04, 0.76, -0.73], "Si128": [-0.29, -1.63, -0.71], "H264": [1.13, -0.56, 2.13], "O240": [-1.46, 1.6, 0.67], "O228": [-2.21, -0.55, 1.87], "Si119": [0.64, 1.91, -1.91], "N142": [-0.45, -2.48, 0.83], "Si174": [-2.03, 1.05, 2.08], "Si112": [1.78, -1.57, -1.88], "O252": [3.29, 0.81, -0.2], "Si157": [-1.94, -2.15, 1.67], "Si117": [-1.86, -2.68, -2.11], "O210": [0.92, -2.15, 2.99], "Si118": [-2.98, 0.71, -2.06], "Si123": [3.65, -0.72, -0.69], "N139": [-1.03, 1.67, 3.38], "Si160": [0.77, -3.27, 1.78], "O235": [2.5, 3.23, 0.54], "O246": [1.46, 2.69, 2.85], "O195": [2.18, -3.35, 0.99], "Si108": [-2.44, -0.99, -3.57], "O212": [4.08, -1.66, 0.59], "H132": [0.39, -4.36, -0.47], "Si184": [-0.06, 3.16, 3.28], "Si185": [-0.35, -2.16, 4.01], "Si127": [-3.78, -2.6, -0.74], "Si124": [-4.64, -0.37, -0.82], "O215": [-0.58, -0.74, 4.63], "Si158": [2.61, 3.59, 2.11]}, "top, those over 0.1 Å from the start": {"H265": [0.0, 0.0, 0.0], "O263": [0.97, -0.58, 0.56], "Si129": [-1.16, 1.02, -0.77], "Si128": [-0.05, -1.77, -0.55], "H264": [0.88, -0.72, 1.52], "O240": [-1.6, 1.74, 0.69], "O228": [-2.11, -0.57, 1.78], "Si119": [0.62, 2.01, -1.94], "N142": [-0.51, -2.73, 0.84], "Si112": [1.84, -1.63, -1.97], "Si117": [-1.81, -2.6, -2.01], "Si160": [0.76, -3.37, 1.84]}, "end, those over 0.1 Å from the start": {"H265": [-1.22, -0.36, -0.85], "O263": [0.64, -0.44, 0.35], "Si129": [-1.28, 1.17, -0.83], "Si128": [0.0, -1.77, -0.51], "H264": [0.82, -0.59, 1.28], "O240": [-1.56, 1.72, 0.7], "O228": [-2.11, -0.59, 1.78], "N142": [-0.47, -2.76, 0.86], "Si112": [1.85, -1.66, -1.96], "Si117": [-1.78, -2.59, -1.99], "Si118": [-3.15, 0.86, -2.14], "Si160": [0.79, -3.38, 1.86]}}, "other_routes_in_r²SCAN": ["Its top lies 0.09 eV under the given one's, and in it Si129–H265 also forms.", "Its top lies 0.13 eV over the given one's."], "run_times": ["r²SCAN relaxation in our DFT code (262 atoms): 54 s on 16 vCPUs (AMD EPYC).", "r²SCAN single point with a search for lower states in our DFT code, 4 runs (262 to 265 atoms): 115 to 299 s each on 16 vCPUs (AMD EPYC, Intel Xeon, Intel Xeon 6975P-C).", "sketches of the reaction's routes from a model of springs: 2 s on 2 vCPUs (AMD EPYC).", "searches for saddles and their ends with a learned potential, and not DFT (265 atoms): 152 s on one shared H100.", "r²SCAN single point in our DFT code, 4 runs (265 atoms): 47 to 70 s each on 16 vCPUs (AMD EPYC, Intel Xeon).", "r²SCAN relaxation of a reaction's end in our DFT code, 6 runs (265 atoms): 72 to 257 s each on 16 vCPUs (AMD EPYC, Intel Xeon).", "r²SCAN elastic band in our DFT code, 3 runs (265 atoms): 740 to 1,442 s each on 16 vCPUs (AMD EPYC, Intel Xeon).", "HSE06 relaxation in our DFT code (262 atoms): 19 s on one H200.", "HSE06 single point with a search for lower states in our DFT code (262 atoms): 33 s on one H200.", "HSE06 relaxation of a reaction's end in our DFT code, 2 runs (265 atoms): 572 to 1,274 s each on 16 vCPUs (AMD EPYC 9755, Intel Xeon).", "HSE06 elastic band in our DFT code (265 atoms): 7,598 s on 32 vCPUs (Intel Xeon).", "HSE06 single point with a search for lower states in our DFT code, 2 runs (265 atoms): 844 to 1,553 s each on 32 vCPUs (AMD EPYC, AMD EPYC 9755).", "HSE06 single point with a search for lower states in our DFT code (265 atoms): 35 s on one H100.", "HISS single point with a search for lower states in our DFT code, 3 runs (265 atoms): 50 s each on one H100.", "HISS single point with a search for lower states in our DFT code (262 atoms): 62 s on one H200.", "RPBE single point with a search for lower states in our DFT code, 4 runs (262 to 265 atoms): 96 to 221 s each on 16 vCPUs (AMD EPYC, Intel Xeon, Intel Xeon Platinum 8488C).", "r²SCAN+rVV10 single point with a search for lower states in our DFT code, 4 runs (262 to 265 atoms): 92 to 588 s each on 16 vCPUs (AMD EPYC, Intel Xeon).", "r²SCAN displacements of hydrogen in our DFT code, 3 runs (265 atoms): 149 to 412 s each on 16 vCPUs (AMD EPYC 9755, AMD EPYC 9R45, Intel Xeon Platinum 8375C)."]}